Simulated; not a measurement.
{"formula": "SrCaMgSbP", "space_group": "Cmc2_1", "property": "Seebeck coefficient against doping and temperature", "of": {"carriers": "holes"}, "method": {"name": "Boltzmann equation at a constant relaxation time, on HSE06's bands with spin–orbit coupling, as our own script fitted them to its levels and r²SCAN's", "program": "The DFT code and BoltzTraP2 26.3.1", "known_error": "In our only tests with gaps over 1 eV in r²SCAN, on three oxides and TiCoSb, whose gaps reach 2.2 eV, it fell short of all 14 measured coefficients, typically by a third. Our checks add no k-points between the lines that a note describes, so a value can occasionally be off by several times what they show, above all where many bands cross near an edge, as in a supercell."}, "notes": ["Each mass is that of one parabolic band with as many holes and the same conductivity or Seebeck coefficient.", "The values without an axis are for grains of all orientations side by side.", "While one sign of carrier conducts, the coefficient depends on how the relaxation time changes with energy, and not on its length. The second set of values has scattering in proportion to the density of states, which in doped crystals missed measurements by more, nearly always falling short, and sometimes had the wrong sign.", "The highest power factor is sought among the dopings of 10¹⁷ to 10²¹ per cm³ that give the coefficient the carriers' own sign, and leave the Fermi level within 0.5 eV of the gap.", "Doping only moves the Fermi level in the static crystal's bands, which is crude at 10²¹ per cm³. Phonon drag and polarons are left out, and whether the crystal can be so doped or so heated isn't calculated.", "The remaining notes are on the crystal's structure and ground state.", "The gap in r²SCAN+rVV10 is typically 20 to 30% too narrow, by our tests."], "values": {"net_doping_per_cm3": [1e+18, 1e+19, 1e+20, 1e+21], "seebeck_coefficient_microvolt_per_K": {"300 K": [485, 292, 129, 35], "600 K": [589, 392, 205, 71], "900 K": [648, 451, 259, 105]}, "seebeck_coefficient_with_scattering_by_density_of_states_microvolt_per_K": {"300 K": [411, 218, 73, 5], "600 K": [516, 320, 142, 18], "900 K": [575, 379, 190, 40]}, "seebeck_coefficient_by_axis_microvolt_per_K": {"a": {"300 K": [490, 295, 130, 35], "600 K": [591, 394, 206, 71], "900 K": [649, 452, 260, 104]}, "b": {"300 K": [450, 258, 104, 53], "600 K": [569, 374, 197, 93], "900 K": [652, 456, 270, 135]}, "c": {"300 K": [485, 294, 138, 28], "600 K": [589, 392, 203, 61], "900 K": [642, 445, 251, 94]}}, "conductivity_over_relaxation_time_1e18_per_ohm_m_s": {"300 K": [0.046, 0.46, 4.3, 29], "600 K": [0.04, 0.4, 3.8, 28], "900 K": [0.035, 0.35, 3.3, 26]}, "conductivity_over_relaxation_time_by_axis_1e18_per_ohm_m_s": {"a": {"300 K": [0.1, 1.0, 9.6, 66], "600 K": [0.09, 0.89, 8.5, 63], "900 K": [0.079, 0.78, 7.6, 59]}, "b": {"300 K": [0.014, 0.13, 0.96, 6.8], "600 K": [0.0095, 0.093, 0.82, 6.7], "900 K": [0.0079, 0.079, 0.75, 6.6]}, "c": {"300 K": [0.024, 0.23, 2.2, 13], "600 K": [0.021, 0.21, 2.0, 13], "900 K": [0.018, 0.18, 1.7, 12]}}, "undoped_seebeck_coefficient_microvolt_per_K": {"900 K": -270}, "undoped_seebeck_coefficient_with_scattering_by_density_of_states_microvolt_per_K": {"900 K": -608}, "undoped_seebeck_coefficient_by_axis_microvolt_per_K": {"a": {"900 K": -267}, "b": {"900 K": -405}, "c": {"900 K": -202}}, "undoped_conductivity_over_relaxation_time_1e18_per_ohm_m_s": {"900 K": 0.0011}, "undoped_conductivity_over_relaxation_time_by_axis_1e18_per_ohm_m_s": {"a": {"900 K": 0.0026}, "b": {"900 K": 0.00033}, "c": {"900 K": 0.00053}}, "undoped_carriers_of_each_sign_per_cm3": {"900 K": 1.1e+16}, "fermi_level_below_the_valence_band_top_eV": {"300 K": [-0.08, -0.01, 0.07, 0.29], "600 K": [-0.22, -0.1, 0.04, 0.28], "900 K": [-0.39, -0.21, -0.02, 0.25]}, "conductivity_mass_in_electron_masses": {"300 K": [0.61, 0.61, 0.66, 0.99], "600 K": [0.7, 0.71, 0.74, 1.0], "900 K": [0.81, 0.81, 0.84, 1.1]}, "seebeck_mass_in_electron_masses": {"300 K": [0.94, 0.95, 1.1, 1.2], "600 K": [1.0, 1.1, 1.1, 1.2], "900 K": [1.1, 1.1, 1.1, 1.3]}, "highest_power_factor_over_relaxation_time_1e10_W_per_m_K2_s": {"300 K": 7.1, "600 K": 17, "900 K": 30}, "doping_at_that_power_factor_per_cm3": {"300 K": 1e+20, "600 K": 2e+20, "900 K": 5e+20}, "seebeck_coefficient_at_that_power_factor_microvolt_per_K": {"300 K": 127, "600 K": 150, "900 K": 145}, "gap_of_these_bands_eV": 1.39}, "structure": {"cell": {"a": 4.42, "b": 16.774, "c": 7.64}, "sites": [["Sr", "4a", 0, 0.2158, 0], ["Ca", "4a", 0, 0.0372, 0.3718], ["Mg", "4a", 0, 0.4034, 0.2028], ["Sb", "4a", 0, 0.4323, 0.5782], ["P", "4a", 0, 0.1656, 0.6154]], "relaxed_in": "r²SCAN+rVV10", "starting_structure": "a calculated one from the Open Quantum Materials Database"}, "ground_state": {"method": "r²SCAN+rVV10", "program": "dft", "energy_above_hull_meV_per_atom": 15, "magnetic_order": "none"}, "notes_on_the_results": {"notes": ["The bands are r²SCAN's, corrected by a fit to HSE06's own levels at 42 k-points. Near the edges the fit misses a point that is left out of it by about 6 meV, on average.", "The bands have a gap of 1.39 eV, against a gap of 1.16 eV in r²SCAN with spin–orbit coupling.", "Within 0.3 eV of their top, the valence bands have maxima at Γ (one valley), at the zone-boundary point k = (0, 0, 0.5) (one valley, in one spin–orbit branch, 0.23 eV lower) and at Γ (one valley, 0.25 eV lower). Here k is in the reciprocal axes of the conventional cell. Valleys with a barrier of under 15 meV between them count as one. Where the coupling parts the spins, a valley that is named for a point may lie beside it. Where two bands cross, the interpolation can make the crossing look like a valley.", "The sums count the calculated bands' states within 1.2 eV of the band edges, with BoltzTraP2's limit on the Fermi function's argument (fd._FD_XMAX) set to 60. For the second set, our script finds the mean squared velocity at each energy in bins of 0.005 meV, on up to eight randomly shifted k-meshes.", "BoltzTraP2 interpolated the bands from 364 k-points that symmetry leaves distinct, and misses further points near the edges by about 2 meV. The crystal's lattice planes lie up to 8.4 Å apart, so each k-point near a band edge was put on a line of 16 across the zone, at right angles to those planes. As a check, the sums were repeated with lines of half as many, and with a Fourier series that is smoother from one line to the next, each time with other random shifts. That changes the given tables of Seebeck coefficients and conductivities by 1% or less, with a coefficient's size taken as at least 86 μV/K and at most 500.", "The undoped values hang on the gap, and the coefficient above all on the assumption that electrons and holes have the same relaxation time. At 900 K they hold only for a perfect crystal, since a real one's defects can outnumber so few carriers. At 300 and 600 K so few carriers cross the gap that they aren't given."]}, "run_times": {"this_property": ["r²SCAN single point, 2 runs (10 atoms): 10 s (45 k-points) and 33 s (160 k-points) on 4 vCPUs (AMD EPYC).", "r²SCAN single point with band energies, 2 runs (10 atoms, 45 k-points): 22 s (bands at 8 k-points) and 31 s (bands at 62 k-points) on 4 vCPUs (AMD EPYC).", "r²SCAN+SOC single point with band energies, 6 runs (10 atoms, 45 k-points): from 8 s (bands at 10 k-points) to 60 s (bands at 62 k-points) on 16 vCPUs, summing to 3.0 min.", "Gaussian-process model of a hybrid's correction to the bands, 3 runs: 2 s each on 4 vCPUs (AMD EPYC), summing to 6 s.", "HSE06+SOC single point with band energies, 3 runs (10 atoms, 36 k-points, light settings): from 1.9 min to 2.3 min (both of those: bands at 9 k-points) on 16 vCPUs (AMD EPYC), summing to 6.4 min.", "r²SCAN+SOC single point with band energies, 2 runs (10 atoms, 45 k-points, bands at 89 k-points): 1.8 to 2.1 min each on 16 vCPUs (Intel Xeon).", "BoltzTraP2, band interpolation and Boltzmann transport, 3 runs (10 atoms, 18 bands): from 18 s (364 irreducible k-points) to 23 s (282 irreducible k-points) on 4 vCPUs (AMD EPYC), summing to 62 s.", "BoltzTraP2, band interpolation and search for valleys (10 atoms, 18 bands, 192 irreducible k-points): 4 s on 4 vCPUs (AMD EPYC).", "Together these used 3.7 vCPU-hours."]}}